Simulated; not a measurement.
{"formula": "BaSrMgAs2", "space_group": "Cmc2_1", "property": "lattice thermal conductivity", "of": {"temperature_K": 300}, "method": {"name": "the phonons' Boltzmann equation with three-phonon, four-phonon and isotope scattering, and wave-like tunnelling between branches, on forces from r²SCAN+rVV10", "program": "The DFT code, phono3py 4.13 and FourPhonon 1.3, with our own scripts for the force constants", "known_error": "In our test of r²SCAN near 300 K on 44 crystals that are bonded in three dimensions, it lay typically 13% above single crystals' measured values and 50% above polycrystals', and one in ten was off by a factor of 2."}, "notes": ["Ba and Sr are ordered here on sites with like surroundings, over which a real sample may mix them at random. The conductivity is the ordered model's. Scattering by disorder is left out, so the disordered alloy's may be several times lower, above all where it mixes unlike masses.", "The conductivity is a mean over directions, for the perfect lattice as it is at 0 K, whether or not that survives to this temperature.", "The force constants were fitted to the forces in 142 randomly displaced supercells, with Born charges found by perturbation theory with r²SCAN.", "The strongest bonds set the cubic forces' share, which says little of a loosely held atom.", "The carriers' medians are weighted by the heat that each mode carries, and that of the free path needn't be the product of the other two. These medians follow whichever modes still carry the heat, so more scattering can raise them.", "Branches are counted from the lowest at each wavevector.", "The phonons' mesh has 1,350 wavevectors, and a listed mode's share of the heat is that of all its equivalent wavevectors together. The modes nearest Γ also stand for the longer waves that the mesh misses, so their shares, and those of the lowest frequencies, depend on the mesh.", "Tunnelling between branches is in the conductivity, and is left out of the shares of the heat and of the medians.", "An element's sites are numbered in the order in which the structure lists them.", "Wavevectors q are in the reciprocal axes of the conventional cell. After ≡ comes the shortest equivalent one.", "The remaining notes are on the crystal's structure and ground state.", "The gap in r²SCAN+rVV10 is typically 20 to 30% too narrow, by our tests."], "caution": "The crystal's structure or ground state is in some doubt; see the notes after the results.", "values": {"conductivity_W_per_m_K": 2.1, "conductivity_by_axis_W_per_m_K": {"a": 2.7, "b": 1.4, "c": 2.1}, "isotopically_pure_conductivity_W_per_m_K": 2.1, "conductivity_in_100_nm_grains_W_per_m_K": 1.4, "conductivity_by_axis_within_one_100_nm_grain_W_per_m_K": {"a": 2.0, "b": 0.88, "c": 1.5}, "frequency_below_which_heat_is_carried_in_100_nm_grains_cm-1": {"50%": 48, "90%": 113}, "percent_of_heat_by_the_lowest_three_branches_in_100_nm_grains": 65, "lattice_thermal_diffusivity_mm2_per_s": 1.6, "isochoric_heat_capacity_MJ_per_m3_K": 1.31, "heat_carriers": {"median_free_path_nm": 28, "median_speed_km_per_s": 2.0, "median_lifetime_ps": 13, "percent_of_heat_capacity_that_carries_half_the_heat": 1.1}, "frequency_below_which_heat_is_carried_cm-1": {"50%": 38, "90%": 98}, "percent_of_heat_by_frequency_cm-1": {"0 to 20": 21, "20 to 40": 33, "40 to 60": 19, "60 to 80": 9, "80 to 100": 9, "100 to 120": 3, "120 to 140": 3, "over 140": 3}, "percent_of_heat_by_branch": {"1": 23, "2": 25, "3": 27, "4": 3, "5": 2, "6": 1, "7 to 30": 19}, "modes_that_carry_the_most_heat": [{"branch": 3, "at": "q = (1/15, 0, 0)", "equivalent_wavevectors": 2, "frequency_cm-1": 21, "speed_km_per_s": 4.1, "lifetime_ps": 87, "percent_of_heat": 3.2}, {"branch": 2, "at": "q = (1/15, 1/5, 1/9)", "equivalent_wavevectors": 8, "frequency_cm-1": 19, "speed_km_per_s": 2.3, "lifetime_ps": 89, "percent_of_heat": 2.8}, {"branch": 3, "at": "q = (0, 0, 1/9)", "equivalent_wavevectors": 2, "frequency_cm-1": 18, "speed_km_per_s": 3.9, "lifetime_ps": 89, "percent_of_heat": 2.5}, {"branch": 3, "at": "q = (0, 1/5, 1/9)", "equivalent_wavevectors": 4, "frequency_cm-1": 24, "speed_km_per_s": 3.9, "lifetime_ps": 52, "percent_of_heat": 2.4}, {"branch": 3, "at": "q = (0, 1/5, 0)", "equivalent_wavevectors": 2, "frequency_cm-1": 14, "speed_km_per_s": 3.5, "lifetime_ps": 100, "percent_of_heat": 2.0}, {"branch": 3, "at": "q = (1/15, 0, 1/9)", "equivalent_wavevectors": 4, "frequency_cm-1": 29, "speed_km_per_s": 4.3, "lifetime_ps": 29, "percent_of_heat": 1.8}, {"branch": 3, "at": "q = (1/15, 1/5, 1/9)", "equivalent_wavevectors": 8, "frequency_cm-1": 33, "speed_km_per_s": 4.0, "lifetime_ps": 18, "percent_of_heat": 1.7}, {"branch": 1, "at": "q = (1/15, 0, 1/9)", "equivalent_wavevectors": 4, "frequency_cm-1": 15, "speed_km_per_s": 2.1, "lifetime_ps": 91, "percent_of_heat": 1.4}], "heat_capacity_weighted_anharmonic_linewidth_percent_of_frequency": 1.7, "cubic_forces_at_classical_thermal_displacements_percent_of_harmonic": 18, "four_phonon_percent_of_heat_carrying_phonons_scattering": 5, "tunnelling_percent_of_conductivity": 4}, "structure": {"cell": {"a": 4.466, "b": 16.452, "c": 8.246}, "sites": [["Ba", "4a", 0, 0.0503, 0], ["Sr", "4a", 0, 0.2022, 0.3407], ["Mg", "4a", 0, 0.4037, 0.1393], ["As", "4a", 0, 0.1781, 0.7082], ["As", "4a", 0, 0.4428, 0.8085]], "relaxed_in": "r²SCAN+rVV10", "starting_structure": "a calculated one from the Open Quantum Materials Database"}, "ground_state": {"method": "r²SCAN+rVV10", "program": "dft", "energy_above_hull_meV_per_atom": 50, "magnetic_order": "none"}, "notes_on_the_results": {"notes": ["The conductivity would be 5% higher without four-phonon scattering, and 1% lower in the relaxation-time approximation.", "Our own correction for the longest sound waves, which phono3py's mesh samples poorly, gives 11% of the conductivity.", "The grains' walls are taken to scatter every phonon. The conductivity in grains includes 0.09 W/(m K) of tunnelling, which was calculated again with the walls' scattering added to the modes' widths. The values by axis within one grain include tunnelling.", "Tunnelling isn't calculated again for the mean values without four-phonon scattering and with one isotope of each element, but is held at 0.09 W/(m K).", "By the fitted force constants, the lowest optical mode at Γ is 59 cm⁻¹, moving the atoms mostly along b, with 52% of its kinetic energy on Ba, 36% on As (20% on As2 and 16% on As1) and 11% on Sr; and the lowest mode of the waves that double the cell, at the zone-boundary point q = (1, 0, 0) ≡ (0, 1, 0), is 34 cm⁻¹, moving the atoms mostly along c, with 48% of its kinetic energy on Ba, 35% on As (26% on As2) and 11% on Sr. Under 40 cm⁻¹ the fit can be off by tens of cm⁻¹, and can hide a weak instability. A mode can be low because its atoms are heavy, so these shares needn't show which atom is held most loosely.", "A separate calculation of its harmonic spectrum, by frozen waves, found no imaginary mode at its own wavevectors.", "The remaining notes are on the crystal's structure and ground state.", "The crystal lies 50 meV per atom above another structure of this formula, one built by analogy with a form of BaCaMgAs₂, in space group Cmc2_1 too but with its atoms arranged differently."]}, "run_times": {"this_property": ["Drawing of randomly displaced supercells: 2 s on 4 vCPUs (AMD EPYC).", "r²SCAN+rVV10 single point, 146 runs: from 6 s (30 atoms, 2×2×2 k-mesh) to 61 s (50 atoms, 18 k-points) on 16 vCPUs, summing to 42 min.", "r²SCAN DFPT permittivity and Born charges with their ground state (10 atoms, 80 k-points, further k-points of its own for the field's response): 1.7 min on 16 vCPUs (Intel Xeon).", "phono3py and FourPhonon, phonon Boltzmann transport with three-phonon scattering and randomly sampled four-phonon processes, after a fit of force constants to given forces (10 atoms, 1,350 three-phonon q-points): 5.7 min on 16 vCPUs (AMD EPYC).", "Together these used 13 vCPU-hours."]}}